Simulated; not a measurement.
{"formula": "Y3Au4Ga7", "space_group": "C2/m", "property": "plasma frequency and Fermi velocity", "method": {"name": "r²SCAN", "program": "The DFT code and BoltzTraP2 26.3.1", "known_error": "In our tests on 28 metals, its plasma frequencies missed the measured ones by 13% in the median and were mostly too high, most of all in the magnets Fe and FeSn, at 1.7 and 2.6 times the measured."}, "notes": ["BoltzTraP2 interpolated the bands from 565 irreducible k-points. The sums over the Fermi surface are at 300 K, without spin–orbit coupling. The plasma frequency is Drude's, unscreened. All electrons are taken to have one mean free path λ, which isn't calculated. Correlations that make electrons heavier are left out."], "values": {"plasma_frequency_eV": 3.81, "rms_fermi_velocity_1e5_m_per_s": 6.15, "resistivity_times_mean_free_path_1e-16_ohm_m2": 22.0, "lowest_plasma_frequency_eV": 2.89, "highest_plasma_frequency_eV": 4.58, "resistivity_times_mean_free_path_along_best_axis_1e-16_ohm_m2": 15.3, "resistivity_times_mean_free_path_along_worst_axis_1e-16_ohm_m2": 36.8}, "structure": {"cell": {"a": 16.057, "b": 4.305, "c": 9.695, "beta": 127.28}, "sites": [["Y", "2a", 0, 0, 0], ["Y", "4i", 0.3129, 0, 0.3102], ["Au", "4i", 0.1364, 0, 0.4085], ["Au", "4i", 0.3483, 0, 0.9789], ["Ga", "2c", 0, 0, 0.5], ["Ga", "4i", 0.1502, 0, 0.8715], ["Ga", "4i", 0.3295, 0, 0.7004], ["Ga", "4i", 0.4945, 0, 0.701]], "relaxed_in": "r²SCAN", "starting_structure": "a calculated one from the Alexandria database"}, "ground_state": {"method": "r²SCAN", "program": "dft", "energy_above_hull_meV_per_atom": 2, "magnetic_order": "none"}, "notes_on_the_results": {"notes": ["The plasma frequency is 4.58 eV along b, 3.77 at 9° from c and 2.89 at 9° from the normal to the bc plane, with a root mean square of 3.81. On their own k-mesh, these sums have 0.28 states per eV and atom at the Fermi level.", "The resistivity times λ is 15.3 × 10⁻¹⁶ Ω m² along b, 23.0 at 9° from c and 36.8 at 9° from the normal to the bc plane, with a harmonic mean of 22.0."]}, "run_times": {"this_property": ["r²SCAN single point with band energies, 5 runs (14 atoms, 160 k-points): from 14 s (bands at 85 k-points) to 37 s (bands at 320 k-points) on 16 vCPUs (AMD EPYC), summing to 2.2 min.", "BoltzTraP2, band interpolation and Boltzmann transport, 3 runs (14 atoms, 7 bands): from 9 s (85 irreducible k-points) to 13 s (565 irreducible k-points) on 4 vCPUs (AMD EPYC), summing to 32 s.", "Together these used 37 vCPU-minutes."]}}